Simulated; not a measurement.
{"formula": "Pd8SnAs2", "space_group": "C2/m", "property": "optical response and colour of a metal", "method": {"name": "r²SCAN", "program": "dft", "known_error": "In our tests on 21 metals, its reflectance near 633 nm missed the measured one by 4 percentage points in the median, but by 19 to 28 in copper, TiN and AuAl₂, and in an earlier test by 38 in VN."}, "notes": ["The spectrum is that of independent particles, without local fields or spin–orbit coupling. The free electrons' damping isn't calculated, but taken as 0.1 eV. The transitions between bands are smeared by 0.1 eV, and their lifetimes, which would smooth peaks and dips, are left out.", "A reflectance is a flat surface's at normal incidence, and the colour is that of its mirror reflection in daylight. They and ε are means over polarisations. The film is free-standing and has that mean ε, and the sunlight is AM1.5G. The sphere is far smaller than the wavelength, and a value for a range is a mean over photon energy.", "The lowest plasmon is taken as the first energy at which ε₁ rises through zero with an ε₂ under 2, or under 5 if that zero is sharp. The strongest peak of energy loss can lie far higher. Over 8 eV ε₁ often grazes zero, so the plasmon can be many eV wide, and another zero could have counted. Its energy hasn't been tested against measurement."], "caution": "The crystal's structure or ground state is in some doubt; see the notes after the results.", "values": {"unscreened_plasma_energy_of_free_electrons_eV": 4.38, "least_unscreened_plasma_energy_over_polarisations_eV": 3.94, "polarisation_of_plasmon_and_onset": "in the direction in which the crystal conducts best", "lowest_plasmon_eV": 16.21, "interband_onset_eV": null, "reflectance_percent": {"450 nm": 47, "550 nm": 55, "633 nm": 55, "650 nm": 56}, "permittivity_at_633_nm": {"ε1": -3.4, "ε2": 17}, "interband_ε2": {"0.5 eV": 66, "0.75 eV": 36, "1 eV": 32, "1.25 eV": 26, "1.5 eV": 21, "2 eV": 17, "3 eV": 9.5, "5 eV": 6.7}, "plasmonic_quality_−ε1/ε2_at_633_nm": 0.2, "colour_CIELAB": {"L*": 79, "a*": -3, "b*": 7, "C*": 8}, "sunlight_absorbed_by_an_opaque_piece_percent": 40, "daylight_through_a_10_nm_film_percent": 28, "width_of_hyperbolic_range_eV": 0.0, "absorption_of_a_small_sphere_in_water_um2_per_um3": {"400 to 700 nm": 21, "700 to 1350 nm": 5.8}, "mean_interband_ε2_from_800_to_2500_nm": 33}, "structure": {"cell": {"a": 7.48, "b": 11.078, "c": 4.465, "beta": 106.53}, "sites": [["Pd", "4g", 0, 0.2399, 0], ["Pd", "4i", 0.3753, 0, 0.1705], ["Pd", "8j", 0.1946, 0.127, 0.5928], ["Sn", "2a", 0, 0, 0], ["As", "4h", 0, 0.3231, 0.5]], "relaxed_in": "r²SCAN", "starting_structure": "a calculated one from the Alexandria database"}, "ground_state": {"method": "r²SCAN", "program": "dft", "energy_above_hull_meV_per_atom": 40, "magnetic_order": "none"}, "notes_on_the_results": {"notes": ["The free electrons' plasma energy is 4.38 eV (4.7 along b, 4.5 at 31° from a and 3.9 at 47° from c). The plasmon is given for light polarised in the direction in which the crystal conducts best. That polarisation's ε₁ first rises through zero at 3.10 eV, but with an ε₂ of 9.6 that is too damped to count as a plasmon. The lowest zero that is sharp, or has little loss, is the plasmon at 16.21 eV.", "For light polarised in the direction in which the crystal conducts best, the ε₂ of the transitions between bands is already over 1 at 0.3 eV, the lowest energy that is looked at, so no onset is given. A clear window, in which it stays under 1 just above the plasmon, is looked for only where the plasmon lies under 5 eV.", "At 633 nm, depending on the polarisation, the reflectance runs from 53 to 58%, a contrast of 5 points.", "The absorption of a small sphere of it in water has no strong, clear peak between 0.5 and 5 eV, but rises to 66 μm² per μm³ by 5 eV. The sphere's plasmon needs ε₁ near −3.5 and a small ε₂.", "From 3.08 eV to 6.30 eV, ε₁ is negative for one polarisation and positive for another, and that is the widest of several such stretches. But to count as hyperbolic it has to be larger in size than ε₂ in both, and no such range is 0.05 eV wide. Within that stretch it comes nearest at 4.09 eV, where ε is −0.61 + 8.0i at 35° from c and 0.68 + 8.9i along b.", "The remaining notes are on the crystal's structure and ground state.", "Another structure of this formula, one from Alexandria in space group P-1, lies 20 meV per atom below the crystal."]}, "run_times": {"this_property": ["r²SCAN single point with independent-particle optics (11 atoms, 360 k-points, 180-point k-mesh for the optics, 191 bands, k·p interpolation between the k-points): 77 s on 16 vCPUs (Intel Xeon)."]}}